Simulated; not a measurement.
{"fragment": "SiH2CH3", "formula": "SiCH5", "face": "tetragonal MoSi₂(110)", "about": "Part of a network of reactions for the thermal atomic layer deposition of MoSi2 on itself. The slab was cut from the crystal at rev-vdW-DF2's lattice (a = 3.215, c = 7.867 Å), and is 6.8 Å thick, with its lowest 50% of atoms held and Mo and Si outermost. In rev-vdW-DF2 its surface energy is 8% above that of the lowest face that was tried, (112), at chemical potentials midway between those of the film's equilibria with its two neighbouring solids. In rev-vdW-DF2's tests of this slab with Cl, CO and an adatom, a finer k-mesh than the energies' moved an energy of adsorption by up to 0.005 eV (0.2%), a wider cell (where the site was the same) by 0.007 eV (0.3%), and more held layers by 0.04 eV (2.1%), where the percentages are of those energies' mean size. The film is taken to be this form of the crystal, though it may grow in another, or be amorphous.", "method": "Plane-wave PAW DFT. rev-vdW-DF2 made the structures and vibrations, from starts that learned potentials proposed, and r²SCAN+rVV10, optB88-vdW and RPBE are single points on those structures. optB88-vdW is close kin to rev-vdW-DF2, so their agreement shows little, and RPBE has no dispersion, so it binds large fragments too weakly. A star marks what is adsorbed. Each fragment is alone in its cell on a clean face, where a film that grows is crowded and rough. Energies are electronic, with no zero-point energy unless they say so. The slab is Mo28Si56, with its lowest 42 atoms held, in a cell of 1.25 nm² by 25 Å, with a dipole correction. Its k-mesh is 2×2 shifted for structures and 3×3 for energies, which are extrapolated from a Gaussian smearing of 0.2 eV. Each energy had a search for lower electronic states. rev-vdW-DF2's also tested for a magnet, and the other methods have spin only where it found one. Free molecules and solids were relaxed in rev-vdW-DF2 too, in cells and meshes of their own, and each method has one cutoff for them and the slab. Atoms count as bonded within 1.22 times the sum of their covalent radii plus 0.1 Å, and hollows of different stacking aren't told apart. Wavenumbers are with the slab held still, so by the reduced mass the stretch of a bond to one of its atoms is too low, by up to about half where that atom is much the lighter.", "search": "The learned potential PET-MAD relaxed 40 starts, which were made by docking it at random sites. It then tried 16 changes to the lowest. Another learned potential relaxed 96 more starts. DFT relaxed 5 of the proposed structures.", "known_errors": ["Against 9 binding energies of H, O and small molecules on Ru, Rh and Ir, derived from measurements, the mean absolute error was 0.33 eV (29% of the mean size) in rev-vdW-DF2, 0.49 (43%) in r²SCAN+rVV10, 0.33 (29%) in optB88-vdW and 0.29 (25%) in RPBE. In rev-vdW-DF2, all of them were too strong. RPBE's error is mostly that of NH₃ and two alkanes, which it binds too weakly or not at all. In rev-vdW-DF2, 7 differences between them of over 0.2 eV (0.61 on average) were 25% off, and 100% had the right sign. So rev-vdW-DF2 missed our pass mark (0.2 eV and 25%, with differences under 50% off and 85% right in sign). Trends between faces are barely tested. No measured case had a halogen, a precursor or a large ligand, or was on Mo or a compound.", "A random 75 early fragments were searched again, about three times as hard and from another seed. In rev-vdW-DF2 that found a state over 0.1 eV lower (3% of a mean formation energy) in 6 of them, by at most 0.8 eV. The larger ones among them had had about 50 to 65 starts on PET-MAD, where later ones have 112."], "formation_energy_eV": {"reaction": "CH4(g) + SiH4(g) → SiH2CH3* + 1.5 H2(g)", "rev-vdW-DF2": -0.86, "r²SCAN+rVV10": -0.84, "optB88-vdW": -0.78, "RPBE": -0.13, "range": "0.73 eV, 112% of their mean size (0.08 eV without RPBE)", "signs": "agree"}, "in_rev-vdW-DF2": {"bonded": "Si to 1 Mo and 1 Si; H to 1 Mo", "bonds_to_the_slab_Å": {"Si5–Si(s)": [2.35], "Si5–Mo(s)": [2.64], "H6–Mo(s)": [1.85]}, "own_bonds_Å": {"C1–H2": 1.1, "C1–H3": 1.1, "C1–H4": 1.1, "C1–Si5": 1.89, "Si5–H6": 1.68, "Si5–H7": 1.5}, "bader_charge_e": -0.15, "bader_charges_e": {"C1": -0.71, "H2": 0.02, "H3": 0.01, "H4": 0.02, "Si5": 1.72, "H6": -0.55, "H7": -0.66}, "work_function_eV": {"clean": 4.45, "with_it": 4.32}, "d_band_centre_of_the_bonded_atoms_when_clean_eV": -0.11, "largest_move_of_a_slab_atom_Å": 0.25, "wavenumbers_cm-1": "70 99 130 161 195 288 437 618 659 683 744 864 1167 1224 1394 1396 1462 2103 2930 3009 3020", "poses_and_their_eV_above_it_on_the_structures_mesh": [["Si to 1 Mo and 1 Si; H to 1 Mo", 0.0], ["Si to 1 Mo and 1 Si; H to 1 Mo", 0.07]], "structure_Å": "C1 0.00 0.00 3.37; H2 0.52 0.77 3.96; H3 0.76 -0.62 2.87; H4 -0.58 -0.64 4.06; Si5 -1.17 0.81 2.13; H6 -2.20 -0.47 1.79; H7 -2.11 1.70 2.90; Si(s) -0.20 1.72 0.20; Mo(s) -2.00 -0.43 -0.05"}, "run_times": ["a search for a fragment's poses with the learned potential PET-MAD (91 atoms): 222 s on 16 vCPUs (AMD EPYC).", "relaxations with a learned potential, and not DFT (91 atoms): 15 s on one shared H100.", "rev-vdW-DF2 relaxation of a slab, 6 runs (84 to 91 atoms): 23 to 401 s each on 16 vCPUs (AMD EPYC, Intel Xeon).", "rev-vdW-DF2 single point on a slab, with a search for lower electronic states, 3 runs (84 to 91 atoms): 23 to 313 s each on 16 vCPUs (AMD EPYC).", "r²SCAN+rVV10 single point on a slab, with a search for lower electronic states, 2 runs (84 to 91 atoms): 89 to 367 s each on 16 vCPUs (AMD EPYC, Intel Xeon).", "optB88-vdW single point on a slab, with a search for lower electronic states, 2 runs (84 to 91 atoms): 34 to 71 s each on 16 vCPUs (AMD EPYC, Intel Xeon).", "RPBE single point on a slab, with a search for lower electronic states, 2 runs (84 to 91 atoms): 37 to 45 s each on 16 vCPUs (AMD EPYC, Intel Xeon).", "rev-vdW-DF2 force constants of an adsorbate by finite differences in the DFT code, 2 runs (91 atoms): 294 to 418 s each on 16 vCPUs (AMD EPYC, Intel Xeon)."]}